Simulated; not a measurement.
{"formula": "Ag2ZnI4", "space_group": "Pmn2_1", "property": "Bader charges", "method": {"name": "r²SCAN+rVV10, with Bader's analysis of the density", "program": "our DFT code", "known_error": "In our tests on over 100 crystals, our DFT code's and VASP's mean charges of an element differed by 0.01 e in the median, and by about 0.3 e at most, in perchlorates, where our DFT code's match a calculation with all the electrons."}, "notes": ["A Bader charge is not an oxidation state: in a salt it's usually smaller, and in an alloy it also counts how the atoms share the space.", "Our own script averages the atoms' charges, and gives any maximum of the density on a bond between two like atoms of a non-metal or metalloid to those atoms.", "The values leave out spin–orbit coupling.", "The remaining notes are on the crystal's structure and ground state.", "r²SCAN+rVV10 puts Cu's and Ag's filled d levels too high, so such a compound's gap is typically 1 to 2 eV too narrow, and can close.", "With spin–orbit coupling a gap in r²SCAN+rVV10 is usually too narrow, so it needn't be nearer the real one than the gap without."], "structure": {"cell": {"a": 8.817, "b": 7.617, "c": 7.245}, "sites": [["Ag", "4b", 0.2451, 0.1829, 0], ["Zn", "2a", 0, 0.6758, 0.0072], ["I", "2a", 0, 0.3639, 0.1619], ["I", "2a", 0, 0.6407, 0.6486], ["I", "4b", 0.2525, 0.8264, 0.1117]], "relaxed_in": "r²SCAN+rVV10", "starting_structure": "a calculated one from the Materials Project"}, "values": {"mean_charges_e": {"Ag": 0.33, "Zn": 0.81, "I": -0.37}, "mean_basin_volumes_Å3": {"Ag": 25.0, "Zn": 15.5, "I": 44.3}}, "ground_state": {"method": "r²SCAN+rVV10", "program": "our DFT code", "energy_above_hull_meV_per_atom": 7, "magnetic_order": "none"}, "run_times": {"this_property": ["Our DFT code, r²SCAN+rVV10 single point with Bader charges (14 atoms, 96 k-points): 26 s on 16 vCPUs (AMD EPYC)."]}}